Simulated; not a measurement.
{"formula": "Nb6Mo5Si", "space_group": "Immm", "property": "electric field gradients and quadrupole couplings", "method": {"name": "r²SCAN", "program": "dft", "known_error": "In our tests on 74 crystals, 83 quadrupole couplings of various elements lay typically 10% from the measured ones, and within 25% four times in five, though small ones can be far off."}, "notes": ["The gradients are for atoms at rest. Vzz is the tensor's principal value of largest size. A coupling is the size of eQVzz/h, for the isotope's tabulated quadrupole moment Q (Stone, IAEA, INDC(NDS)-0833, 2021). A site's number counts its element's sites in the structure's order."], "caution": "Some of these results are doubtful; see the notes after them.", "structure": {"cell": {"a": 4.527, "b": 6.446, "c": 13.6}, "sites": [["Nb", "4g", 0, 0.2435, 0], ["Nb", "8l", 0, 0.2517, 0.3324], ["Mo", "2b", 0, 0.5, 0.5], ["Mo", "4i", 0, 0, 0.1686], ["Mo", "4j", 0.5, 0, 0.34], ["Si", "2c", 0.5, 0.5, 0]], "relaxed_in": "r²SCAN", "starting_structure": "a calculated one from the Alexandria database"}, "values": {"sites": {"Nb1": {"Vzz_1e21_V_per_m2": 3.43, "asymmetry": 0.59, "Vzz_axis": "along a", "isotope": "93Nb", "quadrupole_coupling_size_MHz": 26.5, "highest_NQR_line_MHz": 4.29}, "Nb2": {"Vzz_1e21_V_per_m2": 3.2, "asymmetry": 0.41, "Vzz_axis": "along its bonds to Mo and Si", "isotope": "93Nb", "quadrupole_coupling_size_MHz": 24.8, "highest_NQR_line_MHz": 4.07}, "Mo1": {"Vzz_1e21_V_per_m2": 9.52, "asymmetry": 0.22, "isotope": "95Mo", "quadrupole_coupling_size_MHz": 5.06, "highest_NQR_line_MHz": 1.5}, "Mo2": {"Vzz_1e21_V_per_m2": 0.87, "asymmetry": 0.08, "isotope": "95Mo", "quadrupole_coupling_size_MHz": 0.463, "highest_NQR_line_MHz": 0.139}, "Mo3": {"Vzz_1e21_V_per_m2": -4.02, "asymmetry": 0.52, "isotope": "95Mo", "quadrupole_coupling_size_MHz": 2.14, "highest_NQR_line_MHz": 0.612}, "Si": {"Vzz_1e21_V_per_m2": -0.44, "asymmetry": 0.76}}}, "ground_state": {"method": "r²SCAN", "program": "dft", "energy_above_hull_meV_per_atom": 87, "magnetic_order": "none"}, "notes_on_the_results": {"notes": ["By Löwdin's projections, Nb1's d orbitals hold 4.32 electrons, and dxy + dx²−y² − (dxz + dyz)/2 − dz² is +0.11, with z along the axis of Vzz; Nb2's d orbitals hold 4.25 electrons, and dxy + dx²−y² − (dxz + dyz)/2 − dz² is +0.09, with z along the axis of Vzz. These counts move charge from anions to cations, so they compare only between sites with like neighbours, and to about 0.03 electron. A positive imbalance makes Vzz more positive, but uneven p orbitals, which aren't counted, often outweigh it.", "At Mo1, Mo2, Mo3 and Si, a coarser mesh of k-points may change the gradient by up to a quarter, or by 0.04 × 10²¹ V/m² where it is small."]}, "run_times": {"this_property": ["r²SCAN single point with electric field gradients, 2 runs (12 atoms): 9 s (480 k-points) and 11 s (960 k-points) on 16 vCPUs (AMD EPYC).", "r²SCAN single point (12 atoms, 480 k-points): 12 s on 16 vCPUs (AMD EPYC).", "Together these used 8.5 vCPU-minutes."]}}